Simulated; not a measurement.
{"material": "amorphous SiO₂/largely crystalline HfO₂ with an oxide layer of 75% Sr and 25% Ba", "family": "dipole layers between amorphous silica and largely crystalline hafnia", "design": {"dopant": "Ba", "codopant": "Sr", "share": 75}, "added_cations_1e14_per_cm2": {"Ba": 1.81, "Sr": 5.44}, "method": "Learned potentials made this structure. NEP89 quenched the two films, and PET-MAD relaxed them, and then, with every mass set to 25 u, melted the middle of the stack at 5000 K, held it at 3200 K for 4.5 ps, cooled it to 1400 K in 9 ps and then to 100 K, and relaxed it. r²SCAN at 500 eV (PAW, Γ point, dipole correction) then relaxed it for up to 12 steps, towards 0.12 eV/Å. Atoms tagged 0 stayed where the potentials put them, and those tagged 2 moved as one body. The undoped stacks' and crystalline oxides' values were calculated beforehand in the DFT code, with the same PAW files. A threshold shift is the vacuum step of a blank, which is the same stack with a layer of HfO₂, less this stack's.", "check_against_measurements": "This method missed its check: for six elements, differences between mean shifts were 0.32 V off, where 0.25 was allowed and predicting no change gives 0.44. That supports a large change's direction, and not its size. The other quantities are unchecked. No measured shift was compared for Ba. Measured with Sr alone, in other stacks: the most negative of five caps of unknown dose (Kirsch et al., Applied Physics Letters, 2008), whose shifts were 0.25 to 0.6 V in size (Sivasubramani et al., VLSI Symposium 2007).", "limits": "There is no silicon channel, gate metal or fixed charge, and the layer was put at the interface by hand. The potentials have no explicit long-range electrostatics. PET-MAD's energies favour large dipoles more than r²SCAN's do, so it probably exaggerates differences between layers. The slab's free faces can set its gap. The melt's height is fixed by an assumed volume for each oxide, which the added thickness mostly repeats.", "note": "This is one small glass. Its step scatters from glass to glass by 0.6 to 1.2 V, depending on the layer, so only the mean of many is a prediction. A state's shares are as the DFT code divides it among the atoms, and another division would give other shares.", "zero_of_the_shifts": "The blank only adds HfO₂ to HfO₂, which should shift nothing, yet its vacuum step lies 0.26 ± 0.05 V from that of the stack with no layer, for an unknown cause. So the zero of these shifts is unsure by about that much, and those from the blank were mostly more negative than the measured ones.", "threshold_shift_of_all_cells_V": {"mean": -1.08, "standard_error": 0.088, "cells": 127, "mean_from_the_stack_with_no_layer": -0.823}, "r2SCAN": {"vacuum_step_hafnia_less_silica_eV": 0.244, "slab_gap_eV": 3.295, "highest_filled_state_shares": {"O": 0.92, "Si": 0.0, "Hf": 0.02, "Sr": 0.06, "Ba": 0.0}, "lowest_empty_state_shares": {"O": 0.67, "Si": 0.28, "Hf": 0.0, "Sr": 0.04, "Ba": 0.0}, "threshold_shift_V": -1.54, "largest_force_left_eV_per_angstrom": 0.669, "dopants": {"Ba": {"effective_coordination_number": 5.39, "oxygen_bond_angstrom": 2.719, "share_of_its_oxygens_on_Si": 0.33, "share_of_its_oxygens_on_Hf": 0.75}, "Sr": {"effective_coordination_number": 4.71, "oxygen_bond_angstrom": 2.493, "share_of_its_oxygens_on_Si": 0.53, "share_of_its_oxygens_on_Hf": 0.53}}, "Si_O_Si_bridges": 44, "oxygens_on_one_Si": 8, "O_O_bonds": 0}, "structure_from_the_learned_potentials": {"cell_angstrom": [10.5, 10.5, 29.0], "elements": "O O Si O O O O Si O O O Si O O O Si O Si Si O O O O O O O Si O Si Si O O O Si O O Si O Si O Si O O O O Si O O Si O Si O O O O Si O O Si O O Si Si O O Si Si O Si Si O O O O Hf O O O O O O O O O Hf Hf O Hf Hf O O Hf O Hf O O O Hf O Hf Hf O O O O O O Hf Hf O O O Hf Hf O O Hf O Hf O O Hf O O O Hf O O O O Hf Hf O Hf O O O Hf O O O O Hf Hf O O Sr Ba Sr O O Sr Sr O O O O Sr Sr Ba", "tags": "1000100110000110010010110010011010101111100110011111001110000100111100112212111222122212111221121121212122212211121212112222122111122211211121211111111111111111", "positions_angstrom": [[6.469, 8.906, 9.829], [10.329, 9.98, 5.378], [3.38, 1.358, 6.081], [6.757, 5.049, 8.275], [1.09, 9.155, 9.623], [6.169, 8.656, 5.578], [4.841, 9.188, 7.76], [3.557, 8.374, 13.079], [7.052, 3.238, 10.02], [3.032, 5.545, 5.153], [8.821, 7.913, 5.454], [7.364, 7.682, 6.121], [7.902, 3.769, 6.306], [8.823, 7.003, 9.774], [3.767, 9.634, 10.077], [0.332, 0.782, 6.196], [10.494, 8.426, 7.486], [4.139, 2.067, 9.089], [10.331, 9.633, 8.576], [9.469, 2.91, 8.302], [9.101, 4.474, 10.492], [4.723, 3.605, 8.902], [5.395, 5.498, 10.534], [5.324, 0.915, 9.439], [10.488, 4.592, 6.598], [1.016, 7.548, 5.187], [8.712, 3.02, 9.805], [3.54, 8.05, 5.815], [9.413, 3.357, 6.742], [4.017, 6.248, 11.082], [3.011, 2.071, 10.267], [0.295, 0.471, 7.8], [9.023, 1.726, 10.692], [10.304, 8.426, 5.856], [4.752, 9.446, 13.181], [1.853, 0.997, 5.761], [1.397, 5.11, 12.041], [2.954, 5.147, 11.555], [1.914, 2.202, 11.511], [9.26, 10.092, 12.58], [2.476, 8.656, 10.341], [9.912, 2.078, 5.874], [6.963, 6.157, 5.818], [4.078, 1.129, 14.886], [0.535, 5.162, 8.977], [3.625, 4.202, 5.919], [1.872, 6.428, 7.318], [1.071, 5.474, 13.532], [7.896, 8.269, 9.198], [1.069, 3.584, 11.529], [5.992, 4.378, 9.509], [1.46, 1.992, 15.072], [3.558, 1.579, 7.688], [3.666, 2.724, 5.23], [6.318, 2.595, 13.817], [5.148, 9.752, 9.241], [3.188, 7.188, 10.004], [4.324, 0.111, 5.614], [2.386, 6.914, 5.835], [5.187, 4.408, 6.287], [7.48, 7.823, 7.721], [9.948, 5.792, 10.022], [4.714, 9.126, 6.159], [2.556, 3.998, 7.143], [0.415, 6.222, 11.247], [9.72, 1.065, 12.119], [2.883, 2.144, 14.45], [2.731, 8.068, 14.399], [6.7, 4.818, 6.664], [1.29, 4.928, 7.554], [9.47, 2.17, 13.253], [8.875, 9.58, 9.237], [6.543, 5.829, 23.783], [1.293, 8.583, 22.022], [3.132, 3.391, 18.534], [1.285, 5.855, 21.831], [4.759, 2.348, 17.518], [8.27, 10.168, 17.983], [3.08, 4.607, 20.234], [4.797, 8.585, 22.01], [4.796, 0.61, 21.825], [6.543, 0.579, 23.778], [0.59, 7.443, 18.659], [3.041, 5.83, 23.776], [10.046, 9.703, 22.32], [8.291, 1.866, 23.415], [1.624, 4.866, 18.117], [8.292, 7.114, 23.412], [1.286, 0.808, 19.649], [6.594, 8.074, 16.332], [10.057, 8.546, 16.01], [4.793, 1.867, 23.409], [4.792, 3.333, 22.02], [4.788, 0.542, 19.701], [6.549, 4.709, 20.203], [10.043, 8.267, 23.847], [6.295, 7.217, 19.453], [8.32, 0.886, 19.67], [6.541, 8.27, 23.834], [4.727, 6.027, 19.762], [4.793, 7.12, 23.404], [0.834, 1.019, 11.592], [6.541, 3.02, 23.844], [1.331, 2.412, 18.185], [1.289, 3.33, 22.019], [10.04, 5.826, 23.783], [8.299, 8.58, 22.022], [10.054, 8.927, 17.949], [10.038, 4.449, 22.312], [10.04, 3.018, 23.84], [8.506, 7.582, 18.455], [10.056, 5.0, 20.076], [8.12, 6.125, 19.767], [3.039, 4.451, 22.312], [10.06, 2.024, 19.935], [3.046, 8.269, 23.833], [6.722, 8.794, 18.149], [10.046, 0.577, 23.791], [10.058, 3.576, 18.439], [3.202, 7.161, 19.458], [3.04, 3.019, 23.839], [3.046, 9.702, 22.308], [8.298, 0.604, 21.834], [4.794, 5.854, 21.827], [10.01, 9.963, 20.104], [1.291, 1.866, 23.411], [3.047, 0.578, 23.776], [6.398, 1.922, 19.683], [8.354, 6.501, 13.874], [6.622, 9.923, 20.183], [6.565, 3.493, 18.368], [6.543, 4.451, 22.314], [8.289, 3.326, 22.02], [1.29, 7.116, 23.411], [3.006, 10.014, 20.214], [8.189, 4.846, 18.319], [8.29, 5.854, 21.83], [1.509, 6.125, 19.672], [3.22, 1.921, 19.814], [5.026, 9.898, 18.073], [1.288, 0.608, 21.83], [1.046, 10.302, 17.917], [6.549, 9.702, 22.309], [5.323, 2.822, 15.505], [2.316, 8.685, 11.963], [4.439, 7.108, 12.383], [5.198, 1.088, 12.407], [3.072, 9.561, 16.484], [0.067, 7.942, 13.6], [4.765, 4.751, 18.237], [9.927, 3.952, 16.475], [1.477, 4.686, 15.678], [8.171, 4.175, 13.206], [6.701, 3.933, 16.326], [3.56, 3.604, 14.93], [8.364, 2.339, 18.132], [2.941, 2.117, 12.782], [6.872, 8.32, 13.961], [8.319, 6.154, 16.28], [9.641, 1.371, 15.744]]}, "structure_after_r2SCAN": {"cell_angstrom": [10.5, 10.5, 29.0], "elements": "O O Si O O O O Si O O O Si O O O Si O Si Si O O O O O O O Si O Si Si O O O Si O O Si O Si O Si O O O O Si O O Si O Si O O O O Si O O Si O O Si Si O O Si Si O Si Si O O O O Hf O O O O O O O O O Hf Hf O Hf Hf O O Hf O Hf O O O Hf O Hf Hf O O O O O O Hf Hf O O O Hf Hf O O Hf O Hf O O Hf O O O Hf O O O O Hf Hf O Hf O O O Hf O O O O Hf Hf O O Sr Ba Sr O O Sr Sr O O O O Sr Sr Ba", "tags": "1000100110000110010010110010011010101111100110011111001110000100111100112212111222122212111221121121212122212211121212112222122111122211211121211111111111111111", "positions_angstrom": [[6.474, 8.92, 9.819], [10.329, 9.98, 5.378], [3.38, 1.358, 6.081], [6.757, 5.049, 8.275], [1.09, 9.173, 9.652], [6.169, 8.656, 5.578], [4.841, 9.188, 7.76], [3.782, 8.474, 13.063], [7.076, 3.238, 9.999], [3.032, 5.545, 5.153], [8.821, 7.913, 5.454], [7.364, 7.682, 6.121], [7.902, 3.769, 6.306], [8.841, 7.072, 9.76], [3.767, 9.688, 10.015], [0.332, 0.782, 6.196], [10.494, 8.426, 7.486], [4.185, 2.057, 9.072], [10.331, 9.633, 8.576], [9.469, 2.91, 8.302], [9.108, 4.577, 10.452], [4.723, 3.605, 8.902], [5.367, 5.498, 10.502], [5.392, 0.924, 9.37], [10.488, 4.592, 6.598], [1.016, 7.548, 5.187], [8.748, 3.108, 9.827], [3.54, 8.05, 5.815], [9.413, 3.357, 6.742], [4.086, 6.358, 11.094], [3.067, 2.036, 10.224], [0.295, 0.471, 7.8], [9.173, 1.851, 10.709], [10.304, 8.426, 5.856], [4.86, 9.649, 13.213], [1.853, 0.997, 5.761], [1.398, 5.224, 11.98], [3.02, 5.412, 11.834], [2.08, 2.344, 11.506], [9.296, 10.446, 12.665], [2.514, 8.696, 10.342], [9.912, 2.078, 5.874], [6.963, 6.157, 5.818], [4.3, 1.578, 14.879], [0.521, 5.18, 8.943], [3.625, 4.202, 5.919], [1.872, 6.428, 7.318], [0.809, 5.461, 13.423], [7.892, 8.298, 9.19], [1.262, 3.73, 11.299], [6.001, 4.373, 9.515], [1.87, 2.979, 14.893], [3.558, 1.579, 7.688], [3.666, 2.724, 5.23], [6.879, 2.392, 13.951], [5.168, 9.775, 9.23], [3.201, 7.223, 9.99], [4.324, 0.111, 5.614], [2.386, 6.914, 5.835], [5.187, 4.408, 6.287], [7.48, 7.823, 7.721], [9.97, 5.866, 9.993], [4.714, 9.126, 6.159], [2.556, 3.998, 7.143], [0.523, 6.357, 11.111], [9.86, 1.377, 12.173], [3.293, 2.728, 14.338], [3.015, 7.969, 14.372], [6.7, 4.818, 6.664], [1.29, 4.928, 7.554], [9.779, 2.569, 13.224], [8.861, 9.617, 9.199], [7.256, 6.786, 23.467], [2.006, 9.54, 21.707], [3.791, 4.268, 18.286], [1.997, 6.812, 21.516], [5.354, 2.992, 17.519], [8.977, 11.11, 17.744], [3.762, 5.582, 19.911], [5.51, 9.542, 21.695], [5.508, 1.566, 21.51], [7.256, 1.536, 23.463], [1.459, 8.377, 18.183], [3.753, 6.787, 23.461], [10.758, 10.66, 22.004], [9.004, 2.822, 23.1], [2.313, 5.765, 17.783], [9.004, 8.071, 23.097], [2.003, 1.759, 19.358], [7.315, 8.92, 16.209], [10.613, 9.526, 15.844], [5.506, 2.824, 23.094], [5.504, 4.29, 21.705], [5.47, 1.55, 19.329], [7.231, 5.612, 19.893], [10.755, 9.224, 23.532], [6.987, 8.109, 19.171], [9.028, 1.859, 19.395], [7.253, 9.227, 23.519], [5.456, 6.871, 19.429], [5.505, 8.076, 23.089], [0.999, 1.171, 11.742], [7.253, 3.977, 23.528], [2.024, 3.317, 17.871], [2.001, 4.287, 21.704], [10.753, 6.782, 23.467], [9.012, 9.536, 21.707], [10.77, 9.881, 17.807], [10.751, 5.406, 21.997], [10.752, 3.975, 23.525], [9.286, 8.558, 18.387], [10.76, 5.974, 19.682], [8.79, 6.997, 19.48], [3.752, 5.408, 21.997], [10.77, 2.975, 19.636], [3.759, 9.226, 23.518], [7.432, 9.737, 17.979], [10.759, 1.534, 23.476], [10.771, 4.51, 18.071], [3.958, 8.023, 18.972], [3.753, 3.976, 23.524], [3.758, 10.659, 21.993], [9.011, 1.561, 21.519], [5.507, 6.811, 21.512], [10.749, 10.888, 19.806], [2.004, 2.823, 23.096], [3.76, 1.535, 23.461], [7.17, 2.876, 19.419], [8.857, 7.292, 13.861], [7.306, 10.887, 19.872], [7.284, 4.365, 18.034], [7.256, 5.408, 21.999], [9.002, 4.283, 21.704], [2.002, 8.073, 23.096], [3.725, 10.95, 19.835], [8.791, 5.794, 17.943], [9.003, 6.811, 21.515], [2.217, 7.025, 19.324], [3.835, 2.906, 19.666], [5.728, 10.8, 17.771], [2.001, 1.564, 21.515], [1.777, 11.214, 17.63], [7.262, 10.659, 21.994], [5.84, 3.062, 15.422], [2.465, 8.773, 11.978], [4.675, 7.337, 12.226], [5.441, 1.305, 12.47], [3.655, 9.602, 16.789], [0.35, 8.586, 13.427], [5.47, 5.566, 17.903], [10.56, 4.976, 16.158], [2.268, 5.55, 15.27], [9.01, 4.763, 14.058], [7.243, 4.365, 15.976], [4.258, 4.083, 14.628], [9.105, 3.262, 17.815], [3.223, 2.445, 12.676], [7.354, 9.055, 13.841], [9.273, 7.345, 16.165], [10.28, 1.875, 15.63]]}, "run_times": ["melt and quench of 2 cells with the learned potential PET-MAD, 64 runs (160 atoms): 2,636 to 7,212 s each on 4 vCPUs (AMD EPYC, Intel Xeon).", "r²SCAN relaxation, 127 runs (160 atoms): 93 to 1,221 s each on 16 vCPUs (AMD EPYC, Intel Xeon).", "HSE06 single point, 4 runs (160 atoms): 686 to 1,504 s each on 16 vCPUs (AMD EPYC, Intel Xeon)."]}